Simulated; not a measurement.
{"formula": "TlAg2VS4", "space_group": "I-42m", "property": "orbital make-up of the electronic states", "method": {"name": "r²SCAN, with Löwdin's projections of the states", "program": "our DFT code", "known_error": "In our tests on 61 crystals, our DFT code and VASP agreed within 0.05 eV on a centre and 1 point on a share nine times in ten, but another choice of orbitals often changes a share by 10 to 60% of itself, and typically moves a centre by 0.1 eV, or by 0.3 for an early metal's d and 0.7 for a metal's p."}, "notes": ["Our DFT code projects the states on free atoms' orbitals, made orthogonal by Löwdin's method, and our own script averages over energy, so counts and shares are approximate.", "A shell's centre is the mean energy of the middle 80% of its filled states, over all its element's atoms, and its marks are the means around their 10% and 90% points. Its count includes its share of the bonds, so a formally empty shell has one too.", "Energies are from the valence-band top, and states are counted down to −12 eV, or −17 for Tl 6s, Tl 6p, V 3d and S 3p. A shell may have gaps between its marks, so its centre is a mean and needn't be a level. Weight in a distant band can pull a mark far out, and the centre too.", "The shares of the highest filled and the lowest empty state are means over any states that are degenerate with them. Those within 0.3 eV can differ, since a flatter band nearby can outweigh that state.", "The rest of the states lies in shells that aren't named, such as most elements' outer s, or in no orbital, as between the atoms. Most metals' empty p shells aren't projected on, so their neighbours' counts and shares take in part of that weight.", "These states are calculated without spin–orbit coupling, which would split Tl 6p.", "The remaining notes are on the crystal's structure and ground state.", "r²SCAN puts Cu's and Ag's filled d levels too high, so such a compound's gap is typically 0.6 to 1.1 eV too narrow, and can close."], "structure": {"cell": {"a": 6.588, "c": 8.651}, "sites": [["Tl", "2a", 0, 0, 0], ["Ag", "4d", 0, 0.5, 0.25], ["V", "2b", 0, 0, 0.5], ["S", "8i", 0.1895, 0.1895, 0.3556]], "relaxed_in": "r²SCAN", "starting_structure": "a calculated one from the Alexandria database"}, "values": {"filled_shells": {"Tl 6s": {"electrons_per_atom": 1.9, "centre_eV": -4.6, "lower_mark_eV": -6.0, "upper_mark_eV": -1.5}, "Tl 6p": {"electrons_per_atom": 0.9, "centre_eV": null, "lower_mark_eV": null, "upper_mark_eV": -1.8}, "Ag 4d": {"electrons_per_atom": 9.8, "centre_eV": -3.72, "lower_mark_eV": -4.9, "upper_mark_eV": -2.0}, "V 3d": {"electrons_per_atom": 3.7, "centre_eV": -2.95, "lower_mark_eV": -6.5, "upper_mark_eV": -1.2}, "S 3p": {"electrons_per_atom": 4.7, "centre_eV": -3.12, "lower_mark_eV": -5.0, "upper_mark_eV": -1.0}}, "shares_within_0.3_eV_of_the_valence_band_top_percent": {"S 3p": 67, "Ag 4d": 19, "V 3d": 8, "Tl 6s": 3, "Tl 6p": 1, "the rest": 3}, "shares_within_0.3_eV_of_the_conduction_band_bottom_percent": {"V 3d": 71, "S 3p": 13, "Ag 4d": 2, "Tl 6p": 1, "the rest": 13}, "shares_of_the_highest_filled_state_percent": {"S 3p": 72, "Ag 4d": 26, "the rest": 3}, "shares_of_the_lowest_empty_state_percent": {"V 3d": 83, "S 3p": 2, "the rest": 15}}, "ground_state": {"method": "r²SCAN", "program": "our DFT code", "energy_above_hull_meV_per_atom": 27, "magnetic_order": "none"}, "notes_on_the_results": {"notes": ["Part of Tl 6p lies far down, among the s bands, which pull its lower mark down to −13.0 eV, and can pull its centre too, which comes out at −5.07 eV, so neither is given as a value."]}, "run_times": {"this_property": ["Our DFT code, r²SCAN single point with density of states (8 atoms, 7×7×7 k-mesh, 12×12×12 k-mesh for the density of states): 46 s on 16 vCPUs (Intel Xeon)."]}}